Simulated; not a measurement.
{"formula": "Li2Sn(OH)6·2H2O", "space_group": "P2_1/c", "property": "Bader charges", "method": {"name": "r²SCAN+rVV10, with Bader's analysis of the density", "program": "our DFT code", "known_error": "In our tests on over 100 crystals, our DFT code's and VASP's mean charges of an element differed by 0.01 e in the median, and by about 0.3 e at most, in perchlorates, where our DFT code's match a calculation with all the electrons."}, "notes": ["A Bader charge is not an oxidation state: in a salt it's usually smaller, and in an alloy it also counts how the atoms share the space.", "Our own script averages the atoms' charges, and gives any maximum of the density on a bond between two like atoms of a non-metal or metalloid to those atoms.", "The values leave out spin–orbit coupling.", "The remaining notes are on the crystal's structure and ground state.", "The gap in r²SCAN+rVV10 is typically 20 to 30% too narrow, by our tests."], "structure": {"cell": {"a": 6.043, "b": 10.284, "c": 5.957, "beta": 117.98}, "sites": [["Li", "4e", 0.3274, 0.0665, 0.655], ["Sn", "2a", 0, 0, 0], ["O", "4e", 0.0896, 0.1165, 0.7721], ["O", "4e", 0.2111, 0.1202, 0.3074], ["O", "4e", 0.3261, 0.6057, 0.6051], ["O", "4e", 0.3497, 0.6281, 0.1792], ["H", "4e", 0.0646, 0.6227, 0.8894], ["H", "4e", 0.1507, 0.2103, 0.2885], ["H", "4e", 0.3014, 0.6972, 0.6328], ["H", "4e", 0.3594, 0.6242, 0.3515], ["H", "4e", 0.477, 0.1314, 0.3036]], "relaxed_in": "r²SCAN+rVV10", "starting_structure": "a measured one from the Crystallography Open Database"}, "values": {"mean_charges_e": {"Li": 0.9, "Sn": 2.61, "O": -1.33, "H": 0.62}, "mean_basin_volumes_Å3": {"Li": 3.0, "Sn": 10.0, "O": 16.3, "H": 1.7}}, "ground_state": {"method": "r²SCAN+rVV10", "program": "our DFT code", "energy_above_hull_meV_per_atom": 0, "magnetic_order": "none"}, "run_times": {"this_property": ["Our DFT code, r²SCAN+rVV10 single point with Bader charges (42 atoms, 132 k-points): 15 s on 16 vCPUs (AMD EPYC)."]}}